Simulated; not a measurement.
{"formula": "Na3AlAs2", "space_group": "Ibam", "property": "lattice thermal conductivity", "of": {"temperature_K": 300}, "method": {"name": "the phonons' Boltzmann equation with three-phonon, four-phonon and isotope scattering, and wave-like tunnelling between branches, on forces from r²SCAN", "program": "The DFT code, phono3py 4.13 and FourPhonon 1.3, with our own scripts for the force constants", "known_error": "In our test of r²SCAN near 300 K on 7 crystals with such strongly damped phonons, it was typically a factor of 1.4 from the measured value, and mostly too low."}, "notes": ["The crystal is taken as perfectly ordered, and any mixing of its elements on one kind of site, as in a solid solution, would usually lower the conductivity, and greatly if their masses differ widely.", "The conductivity is a mean over directions, for the perfect lattice as it is at 0 K, whether or not that survives to this temperature.", "The force constants were fitted to the forces in 118 randomly displaced supercells, with Born charges found by perturbation theory with r²SCAN.", "The strongest bonds set the cubic forces' share, which says little of a loosely held atom.", "The carriers' medians are weighted by the heat that each mode carries, and that of the free path needn't be the product of the other two. These medians follow whichever modes still carry the heat, so more scattering can raise them.", "Branches are counted from the lowest at each wavevector.", "The phonons' mesh has 810 wavevectors, and a listed mode's share of the heat is that of all its equivalent wavevectors together. The modes nearest Γ also stand for the longer waves that the mesh misses, so their shares, and those of the lowest frequencies, depend on the mesh. The four-phonon rates are sampled at random, so the lifetime and share of a mode that is scattered mostly that way can be far off.", "Tunnelling between branches is in the conductivity, and is left out of the shares of the heat and of the medians.", "An element's sites are numbered in the order in which the structure lists them.", "Wavevectors q are in the reciprocal axes of the conventional cell.", "The remaining notes are on the crystal's structure and ground state.", "The gap in r²SCAN is typically 20 to 30% too narrow, by our tests."], "caution": "Some of these results are doubtful; see the notes after them.", "values": {"conductivity_W_per_m_K": 1.3, "conductivity_by_axis_W_per_m_K": {"a": 1.1, "b": 1.2, "c": 1.6}, "isotopically_pure_conductivity_W_per_m_K": 1.3, "conductivity_in_100_nm_grains_W_per_m_K": 1.1, "conductivity_by_axis_within_one_100_nm_grain_W_per_m_K": {"a": 0.96, "b": 0.92, "c": 1.5}, "frequency_below_which_heat_is_carried_in_100_nm_grains_cm-1": {"50%": 58, "90%": 278}, "percent_of_heat_by_the_lowest_three_branches_in_100_nm_grains": 53, "lattice_thermal_diffusivity_mm2_per_s": 0.81, "isochoric_heat_capacity_MJ_per_m3_K": 1.62, "heat_carriers": {"median_free_path_nm": 5.4, "median_speed_km_per_s": 2.0, "median_lifetime_ps": 3.1, "percent_of_heat_capacity_that_carries_half_the_heat": 2.2}, "frequency_below_which_heat_is_carried_cm-1": {"50%": 47, "90%": 231}, "percent_of_heat_by_frequency_cm-1": {"0 to 50": 52, "50 to 100": 16, "100 to 150": 11, "150 to 200": 6, "200 to 250": 4, "250 to 300": 4, "300 to 350": 5, "over 350": 1}, "percent_of_heat_by_branch": {"1": 22, "2": 20, "3": 19, "4": 1, "5": 2, "6": 2, "7 to 36": 36}, "modes_that_carry_the_most_heat": [{"branch": 3, "at": "q = (0, 1/5, 0)", "equivalent_wavevectors": 2, "frequency_cm-1": 21, "speed_km_per_s": 4.3, "lifetime_ps": 38, "percent_of_heat": 3.6}, {"branch": 3, "at": "q = (1/9, 1/5, 0)", "equivalent_wavevectors": 4, "frequency_cm-1": 30, "speed_km_per_s": 4.0, "lifetime_ps": 15, "percent_of_heat": 2.4}, {"branch": 1, "at": "q = (1/9, 0, 0)", "equivalent_wavevectors": 2, "frequency_cm-1": 14, "speed_km_per_s": 2.6, "lifetime_ps": 49, "percent_of_heat": 2.0}, {"branch": 3, "at": "q = (1/9, 0, 0)", "equivalent_wavevectors": 2, "frequency_cm-1": 17, "speed_km_per_s": 3.2, "lifetime_ps": 27, "percent_of_heat": 1.6}, {"branch": 2, "at": "q = (0, 1/5, 1/9)", "equivalent_wavevectors": 4, "frequency_cm-1": 21, "speed_km_per_s": 2.6, "lifetime_ps": 22, "percent_of_heat": 1.6}, {"branch": 2, "at": "q = (0, 0, 1/9)", "equivalent_wavevectors": 2, "frequency_cm-1": 16, "speed_km_per_s": 2.6, "lifetime_ps": 33, "percent_of_heat": 1.5}, {"branch": 2, "at": "q = (0, 1/5, 0)", "equivalent_wavevectors": 2, "frequency_cm-1": 14, "speed_km_per_s": 2.7, "lifetime_ps": 38, "percent_of_heat": 1.4}, {"branch": 1, "at": "q = (1/9, 1/5, 1/9)", "equivalent_wavevectors": 8, "frequency_cm-1": 19, "speed_km_per_s": 2.2, "lifetime_ps": 14, "percent_of_heat": 1.3}], "heat_capacity_weighted_anharmonic_linewidth_percent_of_frequency": 4.7, "that_linewidth_without_four_phonon_scattering_percent": 3.1, "cubic_forces_at_classical_thermal_displacements_percent_of_harmonic": 23, "four_phonon_percent_of_heat_carrying_phonons_scattering": 18, "tunnelling_percent_of_conductivity": 17}, "structure": {"cell": {"a": 6.903, "b": 13.597, "c": 6.158}, "sites": [["Na", "4a", 0, 0, 0.25], ["Na", "8j", 0.1899, 0.3114, 0], ["Al", "4b", 0.5, 0, 0.25], ["As", "8j", 0.2018, 0.6037, 0]], "relaxed_in": "r²SCAN", "starting_structure": "a calculated one from the Materials Project"}, "ground_state": {"method": "r²SCAN", "program": "dft", "energy_above_hull_meV_per_atom": 0, "magnetic_order": "none"}, "notes_on_the_results": {"notes": ["The conductivity would be 24% higher without four-phonon scattering, and unchanged in the relaxation-time approximation.", "Our own correction for the longest sound waves, which phono3py's mesh samples poorly, gives 8% of the conductivity.", "The grains' walls are taken to scatter every phonon. The conductivity in grains includes 0.22 W/(m K) of tunnelling, which was calculated again with the walls' scattering added to the modes' widths. The values by axis within one grain include tunnelling.", "Tunnelling isn't calculated again for the mean values without four-phonon scattering and with one isotope of each element, but is held at 0.22 W/(m K).", "By the fitted force constants, the lowest optical mode at Γ is 65 cm⁻¹, with 60% of its kinetic energy on Na (59% on Na2) and 34% on As; and the lowest mode of the waves that double the cell, at q = (1/2, 1/2, 0), is 34 cm⁻¹, with 54% of its kinetic energy on Na (33% on Na2 and 21% on Na1) and 46% on As. Under 40 cm⁻¹ the fit can be off by tens of cm⁻¹, and can hide a weak instability. A mode can be low because its atoms are heavy, so these shares needn't show which atom is held most loosely.", "At 300 K its phonons are strongly damped. Heat then also shifts their frequencies, which is left out, and can change the value by a third or more.", "A separate calculation of its harmonic spectrum, by frozen waves, found no imaginary mode at its own wavevectors."]}, "run_times": {"this_property": ["Drawing of randomly displaced supercells: 2 s on 4 vCPUs (AMD EPYC).", "r²SCAN single point, 42 runs: from 8 s (48 atoms, 2×2×2 k-mesh) to 30 s (60 atoms, 2×2×2 k-mesh) on 16 vCPUs (AMD EPYC), summing to 9.4 min.", "r²SCAN single point, 80 runs: from 11 s (48 atoms, 4 k-points) to 89 s (60 atoms, 9 k-points) on 4 vCPUs, summing to 44 min.", "r²SCAN DFPT permittivity and Born charges with their ground state (12 atoms, 48 k-points, 192-point k-mesh for the density and further k-points of its own for the field's response): 4.0 min on 4 vCPUs (Intel Xeon Platinum 8259CL).", "phono3py and FourPhonon, phonon Boltzmann transport with three-phonon scattering and randomly sampled four-phonon processes, after a fit of force constants to given forces (12 atoms, 810 three-phonon q-points): 5.5 min on 16 vCPUs (AMD EPYC).", "Together these used 7.1 vCPU-hours."]}}